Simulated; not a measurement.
{"formula": "NiRhSn2", "space_group": "P-3m1", "property": "Mössbauer parameters", "of": {"nucleus": "119Sn"}, "method": {"name": "r²SCAN", "program": "dft", "known_error": "In our tests its isomer shifts missed 27 measured ones by 0.12 mm/s on average, and its splittings were typically a quarter off, and too large for tin(II)."}, "notes": ["The parameters are for atoms at rest. Velocities are for the γ ray of 23.87 keV. The splitting has the sign of eQVzz, for the excited level's tabulated quadrupole moment Q of −132 mb (Stone, IAEA, INDC(NDS)-0833, 2021).", "The isomer shift is against CaSnO₃ or SnO₂, from the density at the nucleus by a straight line that is fitted to the measured shifts of 27 sites. How well it ranks similar crystals hasn't been tested.", "Spin–orbit coupling is left out, which can move the gradients at and beside Sn. In our tests it moved some heavy elements' by next to nothing, and Bi's in Bi₂Se₃ by over half."], "structure": {"cell": {"a": 3.946, "c": 5.361}, "sites": [["Ni", "1a", 0, 0, 0], ["Rh", "1b", 0, 0, 0.5], ["Sn", "2d", "1/3", "2/3", 0.239]], "relaxed_in": "r²SCAN", "starting_structure": "a calculated one, made by putting other elements into a structure from the Materials Project or the Crystallography Open Database and relaxing it with the learned potential PET-OMat"}, "values": {"sites": {"Sn": {"isomer_shift_mm_per_s": 1.84, "quadrupole_splitting_mm_per_s": -0.66, "Vzz_1e21_V_per_m2": 7.97, "asymmetry": 0, "Vzz_axis": "along c"}}}, "ground_state": {"method": "r²SCAN", "program": "dft", "energy_above_hull_meV_per_atom": 22, "magnetic_order": "none"}, "notes_on_the_results": {"notes": ["By Löwdin's projections, Sn's valence shell holds 1.47 s and 2.61 p electrons, of which the p orbital along the axis of Vzz holds 0.82 electrons, and the two across it 0.89 each on average. These counts move charge from anions to cations, so they compare only between sites with like neighbours, and to about 0.03 electron. In our tests an imbalance of under 0.2 electron followed the gradient poorly. In a few test crystals an s electron was worth about +3.6 mm/s of shift, and a p electron −0.4."]}, "run_times": {"this_property": ["r²SCAN single point with electric field gradients, 2 runs (4 atoms): 12 s (6,480 k-points) and 29 s (16,464 k-points) on 16 vCPUs (AMD EPYC).", "r²SCAN single point (4 atoms, 3,757 k-points): 24 s on 4 vCPUs (AMD EPYC).", "Together these used 13 vCPU-minutes."]}}